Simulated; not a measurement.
{"formula": "CsNaH2", "space_group": "P4/nmm", "property": "spin–orbit splittings at the band edges", "method": {"name": "r²SCAN with spin–orbit coupling", "program": "dft", "known_error": "In our tests on 11 semiconductors with no atom heavier than tellurium, r²SCAN's split-off energies were typically 5% under the measured ones (in Carrier and Wei, arXiv:cond-mat/0403409), while its gaps are usually too narrow, and its spin splittings have had only one test against measurement (Sakano et al., arXiv:1205.3005)."}, "notes": ["The bands, and so the gap, were made self-consistent with spin–orbit coupling, with no atom moved.", "The crystal has an inversion, which with time reversal keeps every level twofold, so no band's spins are split.", "Coordinates of k are in the reciprocal axes of the conventional cell.", "The remaining notes are on the crystal's structure and ground state.", "The gap in r²SCAN is typically 20 to 30% too narrow, by our tests."], "values": {"r²SCAN_gap_without_the_coupling_eV": 3.21, "r²SCAN_gap_with_the_coupling_eV": 3.21, "valence_top_at": "Z", "conduction_bottom_at": "near k = (0.46, 0, 0)", "valence_spin_splitting_meV": 0, "valence_spin_splitting_coefficient_α_eV_Å": 0, "conduction_spin_splitting_meV": 0, "conduction_spin_splitting_coefficient_α_eV_Å": 0}, "structure": {"origin_choice": 2, "cell": {"a": 4.501, "c": 8.905}, "sites": [["Cs", "2c", 0.25, 0.25, 0.3181], ["Na", "2c", 0.25, 0.25, 0.9196], ["H", "2a", 0.75, 0.25, 0], ["H", "2c", 0.25, 0.25, 0.6669]], "relaxed_in": "r²SCAN", "starting_structure": "a calculated one, made by putting other elements into a structure from the Materials Project or the Crystallography Open Database and relaxing it with the learned potential PET-OMat"}, "ground_state": {"method": "r²SCAN", "program": "dft", "energy_above_hull_meV_per_atom": 2, "magnetic_order": "none"}, "notes_on_the_results": {"notes": ["Without the coupling, neither edge is a threefold level that lies clear of the other bands, so no split-off energy is given."]}, "run_times": {"this_property": ["r²SCAN+SOC single point with band energies (8 atoms, 75 k-points, with a search for the band edges over many further k-points): 7 s on 16 vCPUs (AMD EPYC)."]}}